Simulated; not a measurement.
{"formula": "Rb4MnPu3S8", "space_group": "R-3m", "property": "band gap", "method": {"name": "HSE06, without phonons or spin–orbit coupling", "program": "The DFT code, with its own PAW data", "known_error": "We have no test on such magnets, and in our tests on four magnetic dioxides of actinides HSE06 missed the measured gap by 0.3 eV on average."}, "notes": ["HSE06 can hold up moments and open a false gap in a compound that is really a metal, as many with one d electron or a mixed valence are.", "HSE06 with spin–orbit coupling isn't set up here for magnets.", "Spin–orbit coupling, which is left out, splits a partly filled f shell, and may change this gap markedly.", "The remaining notes are on the crystal's structure and ground state.", "A partly filled 5f shell has several states in r²SCAN, and a calculation can end in one that is up to 0.1 eV per atom above the lowest, with another gap and another ranking of the magnetic orders.", "Without a U, r²SCAN+rVV10 can turn an insulating sulfide or selenide with moments into a metal, as r²SCAN did GaV₄S₈ in our tests, though most such metals had no gap in HSE06 either.", "r²SCAN+rVV10 can give a metal moments that are too large, or that the real one lacks, and can choose the wrong order."], "caution": "The crystal's structure or ground state is in some doubt; see the notes after the results.", "structure": {"cell": {"a": 8.118, "c": 22.687}, "sites": [["Rb", "3a", 0, 0, 0], ["Rb", "9e", 0.5, 0, 0], ["Mn", "3b", 0, 0, 0.5], ["Pu", "9d", 0.5, 0, 0.5], ["S", "6c", 0, 0, 0.2328], ["S", "18h", 0.1628, 0.8372, 0.5629]], "relaxed_in": "r²SCAN+rVV10", "starting_structure": "a calculated one from the Alexandria database"}, "values": {"band_gap_eV": 0.61, "gap_type": null, "least_direct_gap_eV": null, "band_gap_with_spin_orbit_eV": null}, "ground_state": {"method": "r²SCAN+rVV10", "program": "dft", "energy_above_hull_meV_per_atom": 21, "band_gap_eV": 0.0, "band_gap_with_spin_orbit_eV": 0.0, "magnetic_order": "ferrimagnetic"}, "notes_on_the_results": {"notes": ["By itself the majority spin has a gap of 0.61 eV, and the minority spin one of 2.99.", "The band edges were sought over the whole zone, but the least direct gap wasn't.", "HSE06's state is the lowest that the DFT code found in a search among other orbitals, spin states and valences, in the ground state's cell and magnetic order.", "It lies 4.1 meV per atom below the state that HSE06 reaches without a search, which has no gap.", "Atoms of Pu whose moments are alike in size in r²SCAN+rVV10, at about 4.49 μB, have from 4.35 to 4.81 μB in it.", "Its electrons have less symmetry than the structure, which wasn't relaxed in that state.", "A distortion would probably widen the gap.", "The search can miss a lower state, and doesn't try orders of the charges or orbitals that need a larger cell.", "The gap is from a k-mesh of 50 points, and changes by under 1% on one of 147.", "The structure was relaxed as a metal's, since r²SCAN+rVV10 leaves it no gap.", "The remaining notes are on the crystal's structure and ground state.", "The ground state's moments on plutonium are the spins alone, without the orbital moments that spin–orbit coupling brings. The real moments on plutonium, and their order, may be quite different, or they may vanish.", "The Mn ions lie on a symmetry axis and, by a rough count from the net moment, may have their d level partly filled. Uniform strains that split it led to no clearly lower state, but no run started from a Jahn–Teller distortion that alternates from ion to ion. So r²SCAN+rVV10 could have missed a gap that needs such a distortion, or an order of the orbitals or charges.", "The ground state's Fermi level lies less than 0.1 eV below a gap of about 0.4 eV, with 1 hole between them for every 16 atoms. r²SCAN puts the filled 5f levels of plutonium too high and the empty ones too low, which can close a gap, and then makes its magnetic order unreliable.", "Spin–orbit coupling takes the ground state's density of states at the Fermi level from 0.54 to 0.66 per eV per atom."]}, "run_times": {"this_property": ["HSE06 single point (16 atoms, 50 k-points, spin-polarised): 72 s on 16 vCPUs (Intel Xeon).", "HSE06 search for a lower state of the electrons (16 atoms, 50 k-points, spin-polarised): 37 min on 16 vCPUs (Intel Xeon).", "HSE06 single point with a search for the band edges (16 atoms, 50 k-points, spin-polarised): 81 s on 16 vCPUs (Intel Xeon).", "HSE06 single point with a search for the band edges, on a denser k-mesh (16 atoms, 147 k-points, spin-polarised): 3.0 min on 16 vCPUs (Intel Xeon).", "Together these used 11 vCPU-hours."]}}